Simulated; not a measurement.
{"formula": "C8H16Br4S2Te", "space_group": "P2_1/c", "property": "Bader charges", "method": {"name": "r²SCAN+rVV10, with Bader's analysis of the density", "program": "our DFT code", "known_error": "In our tests on over 100 crystals, our DFT code's and VASP's mean charges of an element differed by 0.01 e in the median, and by about 0.3 e at most, in perchlorates, where our DFT code's match a calculation with all the electrons."}, "notes": ["Sites are numbered by element in the order of the structure's list, and are given only where an element's atoms differ by 0.05 e or more.", "A Bader charge is not an oxidation state: in a salt it's usually smaller, and in an alloy it also counts how the atoms share the space.", "Our own script averages the atoms' charges, and gives any maximum of the density on a bond between two like atoms of a non-metal or metalloid to those atoms.", "The values leave out spin–orbit coupling.", "The remaining notes are on the crystal's structure and ground state.", "In a crystal of molecules, the gap in r²SCAN+rVV10 was typically 35 to 45% narrower than by G₀W₀ in our tests.", "With spin–orbit coupling a gap in r²SCAN+rVV10 is usually too narrow, so it needn't be nearer the real one than the gap without."], "values": {"mean_charges_e": {"C": -0.05, "H": 0.06, "Te": 1.34, "S": 0.02, "Br": -0.48}, "charges_of_unlike_sites_e": {"C1": -0.12, "C2": -0.12, "C3": 0.02, "C4": 0.02, "H1": 0.08, "H2": 0.08, "H3": 0.08, "H4": 0.07, "H5": 0.02, "H6": 0.02, "H7": 0.05, "H8": 0.04}, "mean_basin_volumes_Å3": {"C": 8.9, "H": 6.2, "Te": 20.4, "S": 22.0, "Br": 37.8}}, "structure": {"cell": {"a": 8.595, "b": 7.493, "c": 12.732, "beta": 109.99}, "sites": [["C", "4e", 0.2684, 0.1171, 0.5126], ["C", "4e", 0.2801, 0.1996, 0.7213], ["C", "4e", 0.4322, 0.0805, 0.6058], ["C", "4e", 0.4436, 0.2102, 0.7001], ["H", "4e", 0.2192, 0.0041, 0.4572], ["H", "4e", 0.2479, 0.181, 0.2584], ["H", "4e", 0.2721, 0.0835, 0.7712], ["H", "4e", 0.2754, 0.2342, 0.4634], ["H", "4e", 0.434, 0.5574, 0.134], ["H", "4e", 0.4627, 0.1546, 0.1744], ["H", "4e", 0.4535, 0.6776, 0.7239], ["H", "4e", 0.4648, 0.5994, 0.9247], ["Te", "2a", 0, 0, 0], ["S", "4e", 0.1207, 0.1642, 0.5843], ["Br", "4e", 0.0895, 0.66, 0.7019], ["Br", "4e", 0.2902, 0.6032, 0.4806]], "relaxed_in": "r²SCAN+rVV10", "starting_structure": "a measured one from the Crystallography Open Database"}, "ground_state": {"method": "r²SCAN+rVV10", "program": "our DFT code", "energy_above_hull_meV_per_atom": 21, "magnetic_order": "none"}, "run_times": {"this_property": ["Our DFT code, r²SCAN+rVV10 single point with Bader charges (62 atoms, 60 k-points): 36 s on 16 vCPUs (AMD EPYC)."]}}